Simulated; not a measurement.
{"formula": "Cu3Ag2Al8", "space_group": "Cmmm", "property": "plasma frequency and Fermi velocity", "method": {"name": "r²SCAN", "program": "The DFT code and BoltzTraP2 26.3.1", "known_error": "In our tests on 28 metals, its plasma frequencies missed the measured ones by 13% in the median and were mostly too high, most of all in the magnets Fe and FeSn, at 1.7 and 2.6 times the measured."}, "notes": ["BoltzTraP2 interpolated the bands from 1129 irreducible k-points. The sums over the Fermi surface are at 300 K, without spin–orbit coupling. The plasma frequency is Drude's, unscreened. All electrons are taken to have one mean free path λ, which isn't calculated. Correlations that make electrons heavier are left out."], "values": {"plasma_frequency_eV": 6.45, "rms_fermi_velocity_1e5_m_per_s": 10.8, "resistivity_times_mean_free_path_1e-16_ohm_m2": 13.4, "lowest_plasma_frequency_eV": 5.75, "highest_plasma_frequency_eV": 6.92, "resistivity_times_mean_free_path_along_best_axis_1e-16_ohm_m2": 11.7, "resistivity_times_mean_free_path_along_worst_axis_1e-16_ohm_m2": 16.6}, "structure": {"cell": {"a": 8.273, "b": 12.216, "c": 4.139}, "sites": [["Cu", "2a", 0, 0, 0], ["Cu", "4h", 0.2487, 0, 0.5], ["Ag", "4i", 0, 0.252, 0], ["Al", "4j", 0, 0.1246, 0.5], ["Al", "4j", 0, 0.3846, 0.5], ["Al", "8p", 0.244, 0.3808, 0]], "relaxed_in": "r²SCAN", "starting_structure": "a calculated one from the Alexandria database"}, "ground_state": {"method": "r²SCAN", "program": "dft", "energy_above_hull_meV_per_atom": 68, "magnetic_order": "none"}, "notes_on_the_results": {"notes": ["The plasma frequency is 6.92 eV along c, 6.63 along a and 5.75 along b, with a root mean square of 6.45. On their own k-mesh, these sums have 0.22 states per eV and atom at the Fermi level.", "The resistivity times λ is 11.7 × 10⁻¹⁶ Ω m² along c, 12.8 along a and 16.6 along b, with a harmonic mean of 13.4."]}, "run_times": {"this_property": ["r²SCAN single point with band energies, 8 runs (13 atoms, 240 k-points): from 8 s (bands at 72 k-points) to 23 s (bands at 565 k-points) on 16 vCPUs (AMD EPYC), summing to 1.9 min.", "BoltzTraP2, band interpolation and Boltzmann transport, 4 runs (13 atoms, 10 bands): from 14 s (432 irreducible k-points) to 27 s (1,129 irreducible k-points) on 4 vCPUs (AMD EPYC), summing to 76 s.", "Together these used 36 vCPU-minutes."]}}